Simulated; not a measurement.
{"fragment": "Ta(CH3O)4(NH3)", "formula": "TaC4H15NO4", "face": "ε-TaN(10-11)", "about": "Part of a network of reactions for the thermal atomic layer deposition of TaN on itself. The slab was cut from the crystal at rev-vdW-DF2's lattice (a = 5.210, c = 2.913 Å), and is 9.2 Å thick, with its lowest 58% of atoms held and N outermost. In rev-vdW-DF2 it had the lowest surface energy of 12 endings with the film's own formula, of 4 low-index faces that aren't polar, each in its smallest cell. In rev-vdW-DF2's tests of this slab with Cl, CO and an adatom, a finer k-mesh than the energies' moved an energy of adsorption by up to 0.02 eV (0.7%), a wider cell (where the site was the same) by 0.006 eV (0.3%), and more held layers by 0.03 eV (1.1%), where the percentages are of those energies' mean size. Vibrations are taken on a rigid slab, so by the reduced mass the stretch of a bond to one of its N, other than H's, can be a quarter or more too low. The film is taken to be this form of the crystal, though it may grow in another, or be amorphous.", "method": "Plane-wave PAW DFT. rev-vdW-DF2 made the structures and vibrations, from starts that learned potentials proposed, and r²SCAN+rVV10, optB88-vdW and RPBE are single points on those structures. optB88-vdW is close kin to rev-vdW-DF2, so their agreement shows little, and RPBE has no dispersion, so it binds large fragments too weakly. A star marks what is adsorbed. Each fragment is alone in its cell on a clean face, where a film that grows is crowded and rough. Energies are electronic, with no zero-point energy unless they say so. The slab is Ta84N84, with its lowest 98 atoms held, in a cell of 1.96 nm² by 27.5 Å, with a dipole correction. Its k-mesh is 2×2 shifted for structures and 2×2 shifted for energies, which are extrapolated from a Gaussian smearing of 0.2 eV. Each energy had a search for lower electronic states. rev-vdW-DF2's also tested for a magnet, and the other methods have spin only where it found one. Free molecules and solids were relaxed in rev-vdW-DF2 too, in cells and meshes of their own, and each method has one cutoff for them and the slab. Atoms count as bonded within 1.22 times the sum of their covalent radii plus 0.1 Å, and hollows of different stacking aren't told apart. Wavenumbers are with the slab held still, so by the reduced mass the stretch of a bond to one of its atoms is too low, by up to about half where that atom is much the lighter.", "search": "The learned potential PET-MAD relaxed 112 starts, which were made by docking it at random sites. It then tried 96 changes to the lowest. Another learned potential relaxed 144 more starts. DFT relaxed 4 of the proposed structures.", "known_errors": ["Against 9 binding energies of H, O and small molecules on Ru, Rh and Ir, derived from measurements, the mean absolute error was 0.33 eV (29% of the mean size) in rev-vdW-DF2, 0.49 (43%) in r²SCAN+rVV10, 0.33 (29%) in optB88-vdW and 0.29 (25%) in RPBE. In rev-vdW-DF2, all of them were too strong. RPBE's error is mostly that of NH₃ and two alkanes, which it binds too weakly or not at all. In rev-vdW-DF2, 7 differences between them of over 0.2 eV (0.61 on average) were 25% off, and 100% had the right sign. So rev-vdW-DF2 missed our pass mark (0.2 eV and 25%, with differences under 50% off and 85% right in sign). Trends between faces are barely tested. No measured case had a halogen, a precursor or a large ligand, or was on Mo or a compound.", "In all 26 whole reactions that were checked against tabulated enthalpies (of metal halides, carbonyls and RuO₄), all four methods put the way from the gaseous precursor to the film too far uphill, by a mean 1.6 to 1.9 eV a molecule (47% to 57% of the mean size). Their spread doesn't show this error, and how it's shared among the steps is unknown.", "A random 75 early fragments were searched again, about three times as hard and from another seed. In rev-vdW-DF2 that found a state over 0.1 eV lower (3% of a mean formation energy) in 6 of them, by at most 0.8 eV. The larger ones among them had had about 50 to 65 starts on PET-MAD, where later ones have 112."], "first_starts_that_became_something_else_on_PET-MAD": {"Ta(CH3O)3(NH3)* + CH3O*": 22, "Ta(CH3O)4* + NH3*": 8, "Ta(CH3O)3* + CH3O* + NH3*": 1}, "formation_energy_eV": {"reaction": "Ta(solid) + 4 CH4(g) + 4 H2O(g) + NH3(g) → Ta(CH3O)4(NH3)* + 6 H2(g)", "rev-vdW-DF2": -3.47, "r²SCAN+rVV10": -3.76, "optB88-vdW": -4.09, "RPBE": 0.18, "range": "4.27 eV, 149% of their mean size (0.62 eV without RPBE)", "signs": "differ, but only by RPBE's"}, "in_rev-vdW-DF2": {"bonded": "Ta to 1 N and 4 Ta; O to 1 Ta (×3)", "bonds_to_the_slab_Å": {"Ta1–N(s)": [2.2], "Ta1–Ta(s)": [2.92, 3.03, 3.25, 3.41], "O6–Ta(s)": [2.07], "O16–Ta(s)": [2.11], "O21–Ta(s)": [2.09]}, "own_bonds_Å": {"Ta1–O6": 2.2, "C2–O6": 1.44, "Ta1–O11": 1.98, "C7–O11": 1.4, "Ta1–O16": 2.1, "C12–O16": 1.44, "Ta1–O21": 2.1, "C17–O21": 1.44, "Ta1–N22": 2.27}, "bader_charge_e": -0.28, "bader_charges_e": {"Ta1": 2.12, "C2": 0.45, "O6": -1.18, "C7": 0.54, "O11": -1.13, "C12": 0.46, "O16": -1.15, "C17": 0.46, "O21": -1.15, "N22": -1.09}, "work_function_eV": {"clean": 4.27, "with_it": 3.41}, "d_band_centre_of_the_bonded_atoms_when_clean_eV": 0.9, "largest_move_of_a_slab_atom_Å": 0.22, "wavenumbers_cm-1": "55 75 77 93 109 118 123 141 153 160 180 185 196 206 220 226 232 246 255 270 276 288 291 335 347 375 383 437 453 463 508 639 713 967 977 1011 1072 1127 1129 1130 1132 1138 1143 1148 1151 1208 1392 1407 1411 1421 1426 1432 1436 1440 1444 1449 1451 1463 1558 1580 2869 2916 2925 2927 2932 2932 2989 3003 3007 3025 3036 3040 3190 3352 3423", "poses_and_their_eV_above_it_on_the_structures_mesh": [["Ta to 1 N and 4 Ta; O to 1 Ta (×3)", 0.0], ["Ta to 1 N and 3 Ta; O to 1 Ta (×2)", 0.44]], "structure_Å": "Ta1 0.00 0.00 1.45; C2 -2.89 1.20 2.46; H3 -2.56 0.68 3.37; H4 -3.16 2.24 2.71; H5 -3.78 0.69 2.05; O6 -1.83 1.22 1.49; C7 -0.18 0.69 4.55; H8 -0.59 1.69 4.33; H9 -0.83 0.23 5.32; H10 0.82 0.81 5.01; O11 -0.10 -0.14 3.42; C12 -2.31 -2.00 2.44; H13 -3.35 -1.63 2.43; H14 -2.32 -3.09 2.30; H15 -1.82 -1.74 3.39; O16 -1.57 -1.40 1.37; C17 0.76 -2.94 2.42; H18 1.68 -3.54 2.49; H19 -0.03 -3.56 1.99; H20 0.47 -2.56 3.41; O21 1.05 -1.82 1.56; N22 0.90 2.00 2.03; H23 0.17 2.72 2.14; H24 1.52 2.30 1.25; H25 1.45 1.97 2.89; Ta(s) 0.46 0.92 -1.29; Ta(s) -1.91 -1.51 -0.71; Ta(s) -2.12 1.87 -0.45; Ta(s) 1.38 -1.86 -0.50; N(s) 1.76 0.10 0.14"}, "run_times": ["a search for a fragment's poses with the learned potential PET-MAD (193 atoms): 1,954 s on 16 vCPUs (AMD EPYC).", "relaxations with a learned potential, and not DFT (193 atoms): 42 s on one shared H100.", "rev-vdW-DF2 relaxation of a slab, 5 runs (168 to 193 atoms): 202 to 3,817 s each on 16 vCPUs (AMD EPYC, Intel Xeon).", "a run of the DFT code that needed more memory, 2 runs (168 to 193 atoms): 312 to 452 s each on 16 vCPUs (AMD EPYC).", "rev-vdW-DF2 single point on a slab, with a search for lower electronic states, 2 runs (168 to 193 atoms): 867 to 890 s each on 32 vCPUs (AMD EPYC).", "r²SCAN+rVV10 single point on a slab, with a search for lower electronic states, 2 runs (168 to 193 atoms): 668 to 1,000 s each on 16 vCPUs (AMD EPYC, Intel Xeon).", "optB88-vdW single point on a slab, with a search for lower electronic states, 2 runs (168 to 193 atoms): 278 to 496 s each on 16 vCPUs (AMD EPYC, Intel Xeon).", "RPBE single point on a slab, with a search for lower electronic states, 2 runs (168 to 193 atoms): 198 to 431 s each on 16 vCPUs (AMD EPYC, Intel Xeon).", "rev-vdW-DF2 single point on a slab, with a search for lower electronic states (168 atoms): 192 s on 16 vCPUs (AMD EPYC).", "rev-vdW-DF2 force constants of an adsorbate by finite differences in the DFT code, 5 runs (193 atoms): 2,966 to 5,461 s each on 16 vCPUs (AMD EPYC, Intel Xeon)."]}